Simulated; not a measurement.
{"formula": "BiSc3S6", "space_group": "P2_1/m", "property": "surface energy and band edges", "of": {"face": "(1 0 -1)", "termination": "S, with Sc at 0.48 Å beneath it as cut"}, "method": {"name": "r²SCAN on a slab, with HSE06 for the band edges that are marked so", "program": "dft", "known_error": "In our tests on ten faces, ionisation energies were on average 0.4 eV off in HSE06 and 0.8 in r²SCAN, and up to 1.1 and 1.7 too low (MgO), and seven faces' affinities 0.3 and 0.4 eV off on average, and up to 0.9 and 1.2; the surface energy is untested."}, "notes": ["The band edges are the crystal's own, and leave out the face's states in the gap.", "The cut breaks 12.6 Bi–S (2.86 to 3.15 Å) and 4.2 Sc–S (2.63 Å) bonds per nm², for the two new faces together.", "The slab is bare and stoichiometric. A learned potential (PET-OMat) chose its cut and starting positions, from which r²SCAN relaxed it, with its middle held. A reconstruction may have been missed.", "The remaining notes are on the crystal's structure and ground state.", "Without spin–orbit coupling, the gap in r²SCAN of a compound of Pb, Bi or Po can be far wider than the real one, as it is in PbTe and Bi₂Te₃.", "With spin–orbit coupling a gap in r²SCAN is usually too narrow, so it needn't be nearer the real one than the gap without."], "caution": "Some of these results are doubtful; see the notes after them.", "values": {"surface_energy_J_per_m2": 0.47, "ionisation_energy_eV": 5.99, "electron_affinity_eV": 4.15, "ionisation_energy_hse06_eV": 6.31, "electron_affinity_hse06_eV": 3.89, "gap_at_face_eV": 1.7, "filled_surface_states_above_valence_top_eV": 0.14, "tensile_surface_stress_averaged_over_directions_N_per_m": 0.7, "outer_atoms_move_out_from_slab_middle_A": {"S": 0.28}}, "structure": {"cell": {"a": 10.748, "b": 3.813, "c": 10.882, "beta": 109.63}, "sites": [["Bi", "2e", 0.0355, 0.25, 0.1917], ["Sc", "2e", 0.1607, 0.25, 0.5858], ["Sc", "2e", 0.4416, 0.25, 0.337], ["Sc", "2e", 0.6693, 0.25, 0.9953], ["S", "2e", 0.1223, 0.25, 0.97], ["S", "2e", 0.3911, 0.25, 0.5576], ["S", "2e", 0.4801, 0.25, 0.1144], ["S", "2e", 0.7215, 0.25, 0.7715], ["S", "2e", 0.7976, 0.25, 0.247], ["S", "2e", 0.9197, 0.25, 0.5837]], "relaxed_in": "r²SCAN", "starting_structure": "a calculated one from the Alexandria database", "slab": {"atoms": 60, "thickness_A": 26.5, "surface_cell": {"a": 3.81, "b": 12.46, "gamma": 90.0}}}, "ground_state": {"method": "r²SCAN", "program": "dft", "energy_above_hull_meV_per_atom": 47, "magnetic_order": "none"}, "notes_on_the_results": {"notes": ["The surface stress isn't converged with thickness: a thinner slab gives 0.9 N/m.", "The values leave out spin–orbit coupling, which takes the crystal's gap from 1.84 to 1.56 eV, and can move both band edges."]}, "run_times": {"this_property": ["The learned potential PET-OMat, first guess at the structure, which DFT may not use (20 atoms): 9 s on 4 vCPUs (Intel Xeon).", "The learned potential PET-OMat, screening and relaxations of candidate slabs, 3 runs (at most 128 atoms): from 47 s (1 face) to 4.8 min (13 faces) on 16 vCPUs, summing to 7.4 min.", "r²SCAN relaxation in a fixed cell (40 atoms, 10 k-points, cell with vacuum, 5 steps): 97 s on 4 vCPUs (Intel Xeon Platinum 8488C).", "r²SCAN single point, 3 runs: from 13 s (20 atoms, 36 k-points) to 88 s (40 atoms, 12 k-points, cell with vacuum) on 4 vCPUs, summing to 2.3 min.", "r²SCAN relaxation in a fixed cell, 5 runs (10 k-points, cell with vacuum): from 10 s (20 atoms, 5 steps) to 2.7 min (60 atoms, 7 steps) on 16 vCPUs, summing to 4.3 min.", "r²SCAN single point, 10 runs: from 7 s (40 atoms, 18 k-points) to 4.8 min (120 atoms, 40 k-points, cell with vacuum) on 16 vCPUs, summing to 12 min.", "r²SCAN single point, 4 runs: from 33 s (20 atoms, 12 k-points, cell with vacuum) to 52 s (40 atoms, 4 k-points, cell with vacuum) on 4 vCPUs (Intel Xeon), summing to 2.9 min.", "r²SCAN single point with band energies, 3 runs (12 k-points, bands at 21 k-points, cell with vacuum): from 30 s (40 atoms) to 56 s (60 atoms) on 16 vCPUs (AMD EPYC), summing to 2.3 min.", "r²SCAN single point with band energies, 2 runs (20 atoms, bands at 1 k-point): 12 s (18 k-points) and 16 s (30 k-points) on 4 vCPUs (Intel Xeon).", "HSE06 single point with band energies (20 atoms, 30 k-points, bands at 4 k-points): 38 s on 16 vCPUs (AMD EPYC).", "HSE06 single point, 3 runs (cell with vacuum): from 61 s (40 atoms, 8 k-points) to 2.1 min (40 atoms, 4 k-points) on 16 vCPUs, summing to 5.1 min.", "Together these used 9.0 vCPU-hours.", "These runs were for 4 cuts of its faces together."]}}